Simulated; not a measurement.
{"series": "Wet etching by H₂O₂, as an oxidant, with 4 further water molecules: M(OH)₂(H₂O)–AsH₂", "what_changes": "the element M", "about": "These values are gathered from the members' own records, and the series may have further members that aren't given here. A pair of members is compared in the methods that have both. The methods disagree on it if two put it in opposite orders, each by more than any stated margin, and it's otherwise too close to tell if one is within that margin. Signs are counted likewise. A percentage is null where the mean size is within the margin. Agreement between methods doesn't show that they're right.", "quantities": [{"quantity": "the free-energy barrier at 25 °C, in kJ/mol, as the largest rise from the separate reactants, their complex or an intermediate", "methods_and_checks": ["Each cluster is a free molecule, whose name gives the bond that breaks after a dash, or as atoms 1 and 2 of its SMILES, and one step's rate isn't a film's etch rate. The functionals' values are def2-TZVPD single points by PySCF 2.15.1, in SMD water unless another continuum is named, on B3LYP-D4's structures, which a learned potential proposed, and with B3LYP-D4's vibrations. Any CCSD(T) is Psi4 1.11's DLPNO, with MP2's correction to the basis limit and ωB97M-V's solvation. The separate reactants are the cluster alone, and the etchant with its waters, each at 1 mol/L but for water, which is pure. Every method's barrier is along the path whose top is the lowest found by ωB97M-V, though it may start from a minimum beside that path, and every method's highest free energy is on that same path, which needn't be the lowest by the other methods. These calculations missed their check against measurements. ωB97M-V's barriers are 13 kJ/mol (17%) off on average for molecules in water, and order 49 of 53 clearly different pairs rightly, but its differences are about as far off as the measured ones are large. Against films' etch rates it's 27 kJ/mol (30%) off for Si, Ge and their compounds, and 44 (54%) too low for metals' oxides. It orders only 24 of 35 clear pairs of films rightly, and wrongly makes nitride faster than silica in dilute HF, and Ge slower than Si in H₂O₂.", "A metal starts with at most four neighbours here, fewer than it has in many solids, and so may react far more easily than its film. Its levels include its uptake of water, which is taken to be fast, so they aren't like for like with a nonmetal's. It can take up only the case's own few waters, which it shares with any second metal, so it may still have too few.", "In our oxidations by peroxides, ωB97M-V is on average 14 kJ/mol (about 12% of the barrier) above CCSD(T) at 100 highest saddles whose O–O is over 1.7 Å, by up to 49, but on average level with it at 292 shorter ones. So a barrier with a long O–O is probably too high, and its choice between two mechanisms with unlike O–O lengths is unreliable.", "The products' complex is the lowest oxidised form that was found, which may lie further steps beyond the last saddle."], "members": [{"member": "Ga(OH)₂(H₂O)–AsH₂", "note": "Oxidation in several steps.", "ωB97M-V": 109.5, "PBE0-D3(BJ)": 90.1, "r²SCAN-D4": 57.7, "LC-ωPBE-D3(BJ)": 127.1, "ωB97M-V in C-PCM": 121.6}, {"member": "In(OH)₂(H₂O)–AsH₂", "note": "Oxidation in several steps. Its record lists a doubt.", "ωB97M-V": 123.7, "PBE0-D3(BJ)": 103.5, "r²SCAN-D4": 72.5, "LC-ωPBE-D3(BJ)": 139.8, "ωB97M-V in C-PCM": 133.0}], "agreement": {"margin": 4.0, "all methods": {"on_each_member's_sign": {"agree": 2, "disagree": 0}, "on_each_pair's_order": {"agree": 1, "disagree": 0}}, "PBE0-D3(BJ) against ωB97M-V": {"on_each_member's_sign": {"agree": 2, "disagree": 0}, "on_each_pair's_order": {"agree": 1, "disagree": 0}, "mean_difference": -19.8, "mean_absolute_difference_as_percent_of_the_mean_size": 17.0, "mean_absolute_difference_in_changes_between_members_as_percent_of_their_mean_size": 5.6}, "r²SCAN-D4 against ωB97M-V": {"on_each_member's_sign": {"agree": 2, "disagree": 0}, "on_each_pair's_order": {"agree": 1, "disagree": 0}, "mean_difference": -51.5, "mean_absolute_difference_as_percent_of_the_mean_size": 44.2, "mean_absolute_difference_in_changes_between_members_as_percent_of_their_mean_size": 4.2}, "LC-ωPBE-D3(BJ) against ωB97M-V": {"on_each_member's_sign": {"agree": 2, "disagree": 0}, "on_each_pair's_order": {"agree": 1, "disagree": 0}, "mean_difference": 16.9, "mean_absolute_difference_as_percent_of_the_mean_size": 14.5, "mean_absolute_difference_in_changes_between_members_as_percent_of_their_mean_size": 10.6}, "ωB97M-V in C-PCM against ωB97M-V": {"on_each_member's_sign": {"agree": 2, "disagree": 0}, "on_each_pair's_order": {"agree": 1, "disagree": 0}, "mean_difference": 10.7, "mean_absolute_difference_as_percent_of_the_mean_size": 9.2, "mean_absolute_difference_in_changes_between_members_as_percent_of_their_mean_size": 19.7}}}, {"quantity": "the path's highest free energy above the separate reactants at 25 °C, in kJ/mol", "methods_and_checks": ["Each cluster is a free molecule, whose name gives the bond that breaks after a dash, or as atoms 1 and 2 of its SMILES, and one step's rate isn't a film's etch rate. The functionals' values are def2-TZVPD single points by PySCF 2.15.1, in SMD water unless another continuum is named, on B3LYP-D4's structures, which a learned potential proposed, and with B3LYP-D4's vibrations. Any CCSD(T) is Psi4 1.11's DLPNO, with MP2's correction to the basis limit and ωB97M-V's solvation. The separate reactants are the cluster alone, and the etchant with its waters, each at 1 mol/L but for water, which is pure. Every method's barrier is along the path whose top is the lowest found by ωB97M-V, though it may start from a minimum beside that path, and every method's highest free energy is on that same path, which needn't be the lowest by the other methods. These calculations missed their check against measurements. ωB97M-V's barriers are 13 kJ/mol (17%) off on average for molecules in water, and order 49 of 53 clearly different pairs rightly, but its differences are about as far off as the measured ones are large. Against films' etch rates it's 27 kJ/mol (30%) off for Si, Ge and their compounds, and 44 (54%) too low for metals' oxides. It orders only 24 of 35 clear pairs of films rightly, and wrongly makes nitride faster than silica in dilute HF, and Ge slower than Si in H₂O₂.", "A metal starts with at most four neighbours here, fewer than it has in many solids, and so may react far more easily than its film. Its levels include its uptake of water, which is taken to be fast, so they aren't like for like with a nonmetal's. It can take up only the case's own few waters, which it shares with any second metal, so it may still have too few.", "In our oxidations by peroxides, ωB97M-V is on average 14 kJ/mol (about 12% of the barrier) above CCSD(T) at 100 highest saddles whose O–O is over 1.7 Å, by up to 49, but on average level with it at 292 shorter ones. So a barrier with a long O–O is probably too high, and its choice between two mechanisms with unlike O–O lengths is unreliable.", "The products' complex is the lowest oxidised form that was found, which may lie further steps beyond the last saddle."], "members": [{"member": "Ga(OH)₂(H₂O)–AsH₂", "ωB97M-V": 105.8, "PBE0-D3(BJ)": 75.8, "r²SCAN-D4": 41.6, "LC-ωPBE-D3(BJ)": 121.0, "ωB97M-V in C-PCM": 109.9}, {"member": "In(OH)₂(H₂O)–AsH₂", "ωB97M-V": 102.8, "PBE0-D3(BJ)": 78.7, "r²SCAN-D4": 39.0, "LC-ωPBE-D3(BJ)": 118.2, "ωB97M-V in C-PCM": 94.7}], "agreement": {"margin": 4.0, "all methods": {"on_each_member's_sign": {"agree": 2, "disagree": 0}, "on_each_pair's_order": {"agree": 0, "disagree": 0, "too_close_to_tell": 1}}, "PBE0-D3(BJ) against ωB97M-V": {"on_each_member's_sign": {"agree": 2, "disagree": 0}, "on_each_pair's_order": {"agree": 0, "disagree": 0, "too_close_to_tell": 1}, "mean_difference": -27.0, "mean_absolute_difference_as_percent_of_the_mean_size": 25.9, "mean_absolute_difference_in_changes_between_members_as_percent_of_their_mean_size": null}, "r²SCAN-D4 against ωB97M-V": {"on_each_member's_sign": {"agree": 2, "disagree": 0}, "on_each_pair's_order": {"agree": 0, "disagree": 0, "too_close_to_tell": 1}, "mean_difference": -64.0, "mean_absolute_difference_as_percent_of_the_mean_size": 61.4, "mean_absolute_difference_in_changes_between_members_as_percent_of_their_mean_size": null}, "LC-ωPBE-D3(BJ) against ωB97M-V": {"on_each_member's_sign": {"agree": 2, "disagree": 0}, "on_each_pair's_order": {"agree": 0, "disagree": 0, "too_close_to_tell": 1}, "mean_difference": 15.3, "mean_absolute_difference_as_percent_of_the_mean_size": 14.7, "mean_absolute_difference_in_changes_between_members_as_percent_of_their_mean_size": null}, "ωB97M-V in C-PCM against ωB97M-V": {"on_each_member's_sign": {"agree": 2, "disagree": 0}, "on_each_pair's_order": {"agree": 0, "disagree": 0, "too_close_to_tell": 1}, "mean_difference": -2.0, "mean_absolute_difference_as_percent_of_the_mean_size": 5.8, "mean_absolute_difference_in_changes_between_members_as_percent_of_their_mean_size": null}}}, {"quantity": "the free energy of the whole reaction with the neutral reagent, between separate molecules with no explicit water at 25 °C, in kJ/mol", "methods_and_checks": ["Each cluster is a free molecule, whose name gives the bond that breaks after a dash, or as atoms 1 and 2 of its SMILES, and one step's rate isn't a film's etch rate. The functionals' values are def2-TZVPD single points by PySCF 2.15.1, in SMD water unless another continuum is named, on B3LYP-D4's structures, which a learned potential proposed, and with B3LYP-D4's vibrations. Any CCSD(T) is Psi4 1.11's DLPNO, with MP2's correction to the basis limit and ωB97M-V's solvation. The separate reactants are the cluster alone, and the etchant with its waters, each at 1 mol/L but for water, which is pure.", "Against eight measured equilibria, ωB97M-V's net reactions are 28 kJ/mol (109%) too favourable for the four in which HF replaces a borate's OH, and 6 (47%) off on average for the rest."], "members": [{"member": "Ga(OH)₂(H₂O)–AsH₂", "note": "The form of [OH][Ga]([OH])(<-[OH2])[O][AsH2] that is used has OH(As)(Ga) and OH(Ga) in place of the named form's O(As)(Ga) and OH₂(Ga), since none was found that is clearly lower by ωB97M-V.", "ωB97M-V": -310.3, "PBE0-D3(BJ)": -292.1, "r²SCAN-D4": -298.9, "LC-ωPBE-D3(BJ)": -309.0, "CCSD(T)": -316.4, "ωB97M-V in C-PCM": -293.4}, {"member": "In(OH)₂(H₂O)–AsH₂", "note": "The form of [OH][In]([OH])(<-[OH2])[O][AsH2] that is used has OH(As)(In) and OH(In) in place of the named form's O(As)(In) and OH₂(In), since none was found that is clearly lower by ωB97M-V.", "ωB97M-V": -264.9, "PBE0-D3(BJ)": -246.2, "r²SCAN-D4": -252.5, "LC-ωPBE-D3(BJ)": -268.7, "CCSD(T)": -273.3, "ωB97M-V in C-PCM": -247.3}], "agreement": {"margin": 4.0, "all methods": {"on_each_member's_sign": {"agree": 2, "disagree": 0}, "on_each_pair's_order": {"agree": 1, "disagree": 0}}, "PBE0-D3(BJ) against ωB97M-V": {"on_each_member's_sign": {"agree": 2, "disagree": 0}, "on_each_pair's_order": {"agree": 1, "disagree": 0}, "mean_difference": 18.4, "mean_absolute_difference_as_percent_of_the_mean_size": 6.4, "mean_absolute_difference_in_changes_between_members_as_percent_of_their_mean_size": 1.1}, "r²SCAN-D4 against ωB97M-V": {"on_each_member's_sign": {"agree": 2, "disagree": 0}, "on_each_pair's_order": {"agree": 1, "disagree": 0}, "mean_difference": 11.9, "mean_absolute_difference_as_percent_of_the_mean_size": 4.1, "mean_absolute_difference_in_changes_between_members_as_percent_of_their_mean_size": 2.2}, "LC-ωPBE-D3(BJ) against ωB97M-V": {"on_each_member's_sign": {"agree": 2, "disagree": 0}, "on_each_pair's_order": {"agree": 1, "disagree": 0}, "mean_difference": -1.25, "mean_absolute_difference_as_percent_of_the_mean_size": 0.9, "mean_absolute_difference_in_changes_between_members_as_percent_of_their_mean_size": 11.2}, "CCSD(T) against ωB97M-V": {"on_each_member's_sign": {"agree": 2, "disagree": 0}, "on_each_pair's_order": {"agree": 1, "disagree": 0}, "mean_difference": -7.25, "mean_absolute_difference_as_percent_of_the_mean_size": 2.5, "mean_absolute_difference_in_changes_between_members_as_percent_of_their_mean_size": 5.1}, "ωB97M-V in C-PCM against ωB97M-V": {"on_each_member's_sign": {"agree": 2, "disagree": 0}, "on_each_pair's_order": {"agree": 1, "disagree": 0}, "mean_difference": 17.2, "mean_absolute_difference_as_percent_of_the_mean_size": 6.0, "mean_absolute_difference_in_changes_between_members_as_percent_of_their_mean_size": 1.5}}}]}